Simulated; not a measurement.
{"material": "amorphous Al₂Hf₂O₇ on monolayer WSe₂", "family": "amorphous insulators on monolayer channels", "design": {"channel": "WSe2", "host": "Hf", "guest": "Al", "share": 0.5, "nitrogen": 0}, "what": "one periodic stack of amorphous Al₂Hf₂O₇ and monolayer WSe₂, with two interfaces", "formula": "Al24Hf24W12H8O88Se24", "method": "A stack is periodic, with one perfect trigonal prismatic sheet of 12 formula units between the two faces of a film of the insulator. The film was melted and quenched alone by the learned potential PET-MAD, with every mass set to 25 u, and four hydrogens on each face, which extra anions balance (two H₂O in an oxide). Restraints kept it within 21 Å, the anions apart, and each hydrogen on an anion near its face. That potential, with D3's dispersion, laid the sheet on the film and set the stack's height. Then r²SCAN+rVV10 relaxed its atoms for up to about eight steps at Γ, and r²SCAN at one other k-point lined up the sheet and the film's middle by the potentials at their atoms. The insulator's edges are medians over 6 cells of the glass alone, which PET-MAD quenched and r²SCAN relaxed. They are from PBE0 with 1/ε∞ of exact exchange, in one snapshot of PET-MAD's zero-point and 300 K vibrations. The sheet is cut from the 2H crystal, as r²SCAN+rVV10 relaxes that. Its edges are the free sheet's in HSE06, each moved as spin–orbit coupling moves r²SCAN's. The code is our DFT code, but for the crystal, the spin–orbit shifts and the glass's ε∞, which are VASP's.", "check_against_measurements": {"summary": "This method failed its check, against 20 barriers for holes by photoemission on MoS₂ and WS₂ of one or more layers. A change of insulator was 1.31 eV off (root mean square), where 0.5 was allowed and predicting no change gives 1.28. The values were 1.0 eV off, and the worst, one each of TiO₂ and ZnO, 2.5 eV. Three changes of channel on silica were 0.95 eV off, against 0.57. Six conduction edges by internal photoemission were from 0.4 eV too low to 1.4 eV too high. These figures are from before hydrogen was tethered to the anions in the melt. The channel's gap, which the barrier for electrons subtracts, is unchecked, as are the density, the permittivity and the bonds.", "properties": {}}, "caveats": ["The barriers rest on the dipoles of the film's faces, which the potential and the assumed amount of hydrogen set, and the standard errors leave that out. The potential feels no long-range field, and nothing keeps a film unpolarised. So a stack's barriers are for the film's middle, between faces whose own can differ by 2 eV. An insulator that is grown on a sheet may meet it quite differently, and its screening of the sheet's gap isn't included.", "A stack has a gap if r²SCAN gives it over 0.3 eV at its one k-point. The others are averaged in, and the mean is unsound if they are the majority.", "By our own rule, a cell is partly crystallised if its cations' strongest Bragg peak is over half a perfect crystal's. Glassy ones have 0.15 to 0.4 of it, and some lie between.", "The hybrid's gaps of these glasses can miss those of real films by about 2 eV either way. Silica's is 9.9 eV against a measured 8.9 (Afanas'ev and Stesmans, 2000).", "The quick quench leaves defects in some films, such as molecules of water, or silicon with under four anions."], "this_stack": {"electron_barrier_ev": 1.898, "hole_barrier_ev": 2.982, "r2scan_gap_at_one_k_point_ev": 2.297}, "mean_of_all_stacks": {"electron_barrier_ev": 1.553, "hole_barrier_ev": 3.326, "percent_with_a_gap": 100.0}, "partly_crystallised": false, "strongest_bragg_peak_of_the_cations": 0.283, "closest_pair_across_without_hydrogen": {"atoms": "Se–O", "angstrom": 2.92}, "hydrogens_on_no_anion": 0, "quench_ps": 13.8, "structure_from_learned_potential": {"lattice_angstrom": [[11.424, 0.0, 0.0], [-5.712, 9.894, 0.0], [0.0, 0.0, 26.891]], "sites_fractional": [["W", 0.1658, 0.6777, 0.0632], ["Se", 0.8341, 0.3454, 0.0012], ["Se", 0.8342, 0.3457, 0.1252], ["W", 0.3339, 0.0133, 0.0635], ["Se", 0.0001, 0.6786, 0.0013], ["Se", 0.0001, 0.6784, 0.1252], ["W", 0.1676, 0.179, 0.0632], ["Se", 0.8355, 0.8465, 0.0009], ["Se", 0.8336, 0.8452, 0.1249], ["W", 0.3343, 0.5121, 0.0626], ["Se", 0.0013, 0.1792, 0.0012], ["Se", 0.0012, 0.1794, 0.1251], ["W", 0.5016, 0.8467, 0.0621], ["Se", 0.1671, 0.5122, 0.0011], ["Se", 0.1687, 0.5122, 0.1249], ["W", 0.5007, 0.3452, 0.0631], ["Se", 0.1675, 0.0123, 0.0014], ["Se", 0.1672, 0.0126, 0.1253], ["W", 0.6686, 0.6791, 0.0622], ["Se", 0.3343, 0.345, 0.001], ["Se", 0.3347, 0.3468, 0.125], ["W", 0.8349, 0.0128, 0.0631], ["Se", 0.5013, 0.6789, 0.0006], ["Se", 0.5021, 0.6806, 0.1226], ["W", 0.6676, 0.1792, 0.0632], ["Se", 0.332, 0.8461, 0.0021], ["Se", 0.3346, 0.845, 0.1246], ["W", 0.8337, 0.5118, 0.0632], ["Se", 0.5007, 0.1785, 0.0014], ["Se", 0.501, 0.1795, 0.1253], ["W", 0.0009, 0.8456, 0.0633], ["Se", 0.6675, 0.5111, 0.0009], ["Se", 0.6666, 0.5124, 0.1249], ["W", 0.0008, 0.3456, 0.0631], ["Se", 0.6688, 0.0135, 0.001], ["Se", 0.6671, 0.0117, 0.1247], ["Al", 0.792, 0.8755, 0.7806], ["Hf", 0.1168, 0.8881, 0.5877], ["Al", 0.0207, 0.7761, 0.371], ["O", 0.1616, 0.9922, 0.6556], ["Al", 0.2206, 0.7126, 0.5929], ["Hf", 0.0307, 0.1958, 0.4416], ["Hf", 0.1707, 0.1816, 0.6553], ["O", 0.523, 0.8962, 0.4705], ["O", 0.4775, 0.4544, 0.7846], ["O", 0.6561, 0.8325, 0.819], ["O", 0.9507, 0.6055, 0.8045], ["O", 0.0276, 0.1244, 0.5099], ["Hf", 0.093, 0.6523, 0.4638], ["Al", 0.4791, 0.0406, 0.7607], ["Hf", 0.4762, 0.7908, 0.8335], ["O", 0.5807, 0.047, 0.2879], ["O", 0.7607, 0.7415, 0.4913], ["O", 0.9316, 0.0379, 0.8055], ["O", 0.6632, 0.4415, 0.5829], ["Hf", 0.5171, 0.3081, 0.4426], ["O", 0.9713, 0.7398, 0.4334], ["Al", 0.8097, 0.4134, 0.4556], ["O", 0.0562, 0.704, 0.6236], ["O", 0.1641, 0.7584, 0.5363], ["O", 0.7863, 0.7124, 0.6494], ["O", 0.384, 0.6279, 0.3986], ["O", 0.2734, 0.7166, 0.6577], ["O", 0.5874, 0.0305, 0.6443], ["O", 0.906, 0.5599, 0.5], ["O", 0.45, 0.1686, 0.7773], ["O", 0.3899, 0.5009, 0.3227], ["Al", 0.8249, 0.9262, 0.3664], ["Al", 0.7856, 0.6495, 0.3202], ["O", 0.9913, 0.0595, 0.3866], ["O", 0.3875, 0.7492, 0.5603], ["Al", 0.0987, 0.6597, 0.6827], ["O", 0.6144, 0.4417, 0.6758], ["O", 0.2769, 0.2263, 0.5896], ["O", 0.2398, 0.3669, 0.4965], ["Hf", 0.2448, 0.1877, 0.5145], ["Hf", 0.5234, 0.3417, 0.7451], ["O", 0.1993, 0.152, 0.4401], ["O", 0.7445, 0.8983, 0.7201], ["O", 0.714, 0.6563, 0.2605], ["O", 0.5533, 0.7527, 0.3103], ["Hf", 0.3624, 0.9279, 0.5148], ["Al", 0.4353, 0.039, 0.6418], ["O", 0.9613, 0.376, 0.7766], ["O", 0.3444, 0.577, 0.8359], ["O", 0.5291, 0.7377, 0.65], ["O", 0.08, 0.4977, 0.6838], ["O", 0.2658, 0.8481, 0.4491], ["Al", 0.276, 0.6708, 0.3627], ["Hf", 0.7112, 0.2033, 0.3425], ["O", 0.5688, 0.032, 0.3847], ["O", 0.8347, 0.1999, 0.5754], ["O", 0.5614, 0.0478, 0.5458], ["O", 0.6189, 0.3087, 0.3145], ["O", 0.9614, 0.4703, 0.422], ["O", 0.9673, 0.9154, 0.5748], ["Al", 0.2117, 0.9629, 0.7165], ["O", 0.6689, 0.7962, 0.4007], ["O", 0.0508, 0.1582, 0.717], ["O", 0.0193, 0.1723, 0.6116], ["Hf", 0.3616, 0.9766, 0.3927], ["O", 0.3647, 0.2834, 0.6826], ["O", 0.9182, 0.6144, 0.3341], ["O", 0.8914, 0.3442, 0.3307], ["O", 0.164, 0.0272, 0.7644], ["O", 0.6996, 0.4843, 0.4456], ["O", 0.7131, 0.2837, 0.5012], ["O", 0.4016, 0.5028, 0.6009], ["O", 0.1702, 0.9455, 0.3654], ["O", 0.177, 0.3026, 0.7924], ["O", 0.8655, 0.7813, 0.7718], ["O", 0.3244, 0.9155, 0.5991], ["Hf", 0.5681, 0.8917, 0.5914], ["Hf", 0.6167, 0.7783, 0.4741], ["O", 0.2962, 0.5241, 0.7349], ["O", 0.2106, 0.5746, 0.4816], ["O", 0.4044, 0.1765, 0.3769], ["O", 0.1638, 0.5259, 0.5884], ["Al", 0.5313, 0.6503, 0.3633], ["O", 0.432, 0.4108, 0.4118], ["Hf", 0.7899, 0.5445, 0.6417], ["Hf", 0.3081, 0.5381, 0.5379], ["Al", 0.7039, 0.7976, 0.6643], ["O", 0.622, 0.5608, 0.3459], ["Hf", 0.7417, 0.0658, 0.6923], ["O", 0.1677, 0.3682, 0.4049], ["O", 0.4907, 0.4075, 0.2626], ["Al", 0.1749, 0.1038, 0.3765], ["O", 0.6447, 0.0848, 0.7455], ["Al", 0.9607, 0.7161, 0.7549], ["O", 0.3793, 0.0035, 0.7032], ["O", 0.5077, 0.1991, 0.6141], ["Al", 0.5674, 0.9114, 0.3303], ["O", 0.9099, 0.5751, 0.7103], ["Hf", 0.645, 0.0976, 0.4605], ["O", 0.4525, 0.0913, 0.46], ["O", 0.4183, 0.8922, 0.7956], ["Hf", 0.4526, 0.3525, 0.3314], ["Hf", 0.473, 0.3632, 0.6153], ["Al", 0.5173, 0.5764, 0.2685], ["Hf", 0.9938, 0.3443, 0.6208], ["Hf", 0.6904, 0.2625, 0.5744], ["O", 0.2321, 0.2449, 0.3334], ["O", 0.85, 0.4047, 0.6179], ["Hf", 0.3229, 0.5715, 0.6612], ["O", 0.7518, 0.014, 0.3384], ["Al", 0.8259, 0.6456, 0.4709], ["O", 0.7563, 0.9492, 0.6283], ["O", 0.1318, 0.6839, 0.3814], ["Al", 0.2176, 0.3977, 0.3411], ["Hf", 0.8892, 0.0344, 0.5641], ["Hf", 0.0788, 0.3538, 0.7307], ["O", 0.16, 0.517, 0.3308], ["O", 0.2368, 0.0092, 0.5294], ["O", 0.1797, 0.3674, 0.6586], ["O", 0.4609, 0.5966, 0.487], ["O", 0.6939, 0.9019, 0.5377], ["O", 0.8987, 0.2481, 0.6851], ["O", 0.1227, 0.7873, 0.7273], ["O", 0.4384, 0.6082, 0.2201], ["O", 0.6908, 0.2725, 0.4114], ["Al", 0.0978, 0.1272, 0.7756], ["Al", 0.3271, 0.4766, 0.4397], ["Al", 0.9966, 0.5081, 0.3558], ["O", 0.8331, 0.1336, 0.4482], ["O", 0.702, 0.3893, 0.7679], ["O", 0.4449, 0.2999, 0.5087], ["Al", 0.3319, 0.457, 0.7884], ["O", 0.3821, 0.8393, 0.3448], ["O", 0.8845, 0.8154, 0.3445], ["O", 0.4733, 0.8337, 0.9024], ["Al", 0.8693, 0.4536, 0.7643], ["H", 0.4279, 0.6854, 0.2253], ["H", 0.7605, 0.7203, 0.2344], ["H", 0.6321, 0.3382, 0.2802], ["H", 0.609, 0.0487, 0.2542], ["H", 0.8972, 0.6054, 0.8322], ["H", 0.9036, 0.0898, 0.8253], ["H", 0.4285, 0.8695, 0.9223], ["H", 0.2767, 0.5436, 0.8616]]}, "structure_after_r2scan": {"lattice_angstrom": [[11.424, 0.0, 0.0], [-5.712, 9.894, 0.0], [0.0, 0.0, 26.891]], "sites_fractional": [["W", 0.2673, 0.7874, 0.0673], ["Se", 0.9346, 0.455, 0.0054], ["Se", 0.935, 0.4551, 0.1296], ["W", 0.4349, 0.1228, 0.0677], ["Se", 0.1012, 0.7882, 0.0052], ["Se", 0.1017, 0.7883, 0.1296], ["W", 0.2684, 0.2883, 0.0671], ["Se", 0.9352, 0.9554, 0.0054], ["Se", 0.9351, 0.9554, 0.1295], ["W", 0.4352, 0.6216, 0.0672], ["Se", 0.1014, 0.2885, 0.0052], ["Se", 0.1022, 0.2888, 0.1295], ["W", 0.6025, 0.955, 0.0672], ["Se", 0.2679, 0.6212, 0.0051], ["Se", 0.2685, 0.6215, 0.1292], ["W", 0.6009, 0.4544, 0.0673], ["Se", 0.2683, 0.1216, 0.0052], ["Se", 0.2681, 0.1223, 0.1297], ["W", 0.7682, 0.789, 0.0673], ["Se", 0.435, 0.455, 0.0049], ["Se", 0.4345, 0.4546, 0.1291], ["W", 0.935, 0.122, 0.0674], ["Se", 0.6022, 0.7884, 0.005], ["Se", 0.6013, 0.7883, 0.1293], ["W", 0.7679, 0.2883, 0.0675], ["Se", 0.4348, 0.9559, 0.0061], ["Se", 0.435, 0.9547, 0.1293], ["W", 0.9352, 0.6219, 0.0675], ["Se", 0.6014, 0.2883, 0.0053], ["Se", 0.6015, 0.2888, 0.1298], ["W", 0.1019, 0.9552, 0.0675], ["Se", 0.7683, 0.6219, 0.0055], ["Se", 0.7677, 0.6217, 0.1293], ["W", 0.1015, 0.4552, 0.0674], ["Se", 0.7685, 0.122, 0.0052], ["Se", 0.7681, 0.1216, 0.1296], ["Al", 0.7639, 0.8459, 0.7801], ["Hf", 0.0915, 0.8594, 0.5865], ["Al", 0.9965, 0.7512, 0.3703], ["O", 0.138, 0.9643, 0.6542], ["Al", 0.1956, 0.684, 0.5915], ["Hf", 0.0084, 0.1704, 0.4411], ["Hf", 0.144, 0.1527, 0.6541], ["O", 0.4964, 0.8682, 0.4701], ["O", 0.4511, 0.4259, 0.7839], ["O", 0.6274, 0.8034, 0.8183], ["O", 0.9268, 0.5767, 0.8022], ["O", 0.0042, 0.0964, 0.509], ["Hf", 0.0685, 0.6245, 0.4625], ["Al", 0.4541, 0.0127, 0.7595], ["Hf", 0.4484, 0.7632, 0.8341], ["O", 0.5612, 0.02, 0.2872], ["O", 0.7347, 0.713, 0.4909], ["O", 0.9046, 0.0081, 0.8044], ["O", 0.6369, 0.4124, 0.5814], ["Hf", 0.4909, 0.2819, 0.4409], ["O", 0.947, 0.7131, 0.4327], ["Al", 0.7845, 0.3854, 0.4544], ["O", 0.0286, 0.6738, 0.6218], ["O", 0.1395, 0.7297, 0.5349], ["O", 0.761, 0.6836, 0.649], ["O", 0.3589, 0.6021, 0.3972], ["O", 0.2463, 0.6879, 0.6564], ["O", 0.5626, 0.0035, 0.6426], ["O", 0.8813, 0.5322, 0.4987], ["O", 0.4245, 0.141, 0.7757], ["O", 0.3658, 0.4765, 0.3209], ["Al", 0.8012, 0.9025, 0.3656], ["Al", 0.7628, 0.625, 0.3196], ["O", 0.9684, 0.0351, 0.3856], ["O", 0.362, 0.7187, 0.5597], ["Al", 0.0716, 0.6303, 0.681], ["O", 0.5894, 0.4117, 0.6743], ["O", 0.2504, 0.1981, 0.5885], ["O", 0.2126, 0.3377, 0.4951], ["Hf", 0.2191, 0.158, 0.5136], ["Hf", 0.4972, 0.3147, 0.7437], ["O", 0.1767, 0.126, 0.4388], ["O", 0.7176, 0.8697, 0.7193], ["O", 0.6928, 0.6318, 0.2605], ["O", 0.5316, 0.7275, 0.3105], ["Hf", 0.3383, 0.9008, 0.5131], ["Al", 0.4091, 0.0096, 0.6407], ["O", 0.9334, 0.3451, 0.7751], ["O", 0.3159, 0.5495, 0.8345], ["O", 0.5032, 0.7086, 0.649], ["O", 0.0548, 0.4694, 0.683], ["O", 0.2406, 0.8213, 0.4477], ["Al", 0.2514, 0.645, 0.3609], ["Hf", 0.6875, 0.1745, 0.3413], ["O", 0.5436, 0.0037, 0.3849], ["O", 0.8097, 0.1712, 0.5735], ["O", 0.5364, 0.0209, 0.5447], ["O", 0.5882, 0.275, 0.3124], ["O", 0.9363, 0.4423, 0.4209], ["O", 0.9431, 0.8883, 0.5741], ["Al", 0.1858, 0.9339, 0.7152], ["O", 0.645, 0.7716, 0.4002], ["O", 0.0247, 0.1286, 0.7161], ["O", 0.993, 0.1426, 0.6105], ["Hf", 0.3378, 0.9511, 0.3918], ["O", 0.3381, 0.2567, 0.6817], ["O", 0.8953, 0.5901, 0.3333], ["O", 0.8646, 0.3195, 0.3294], ["O", 0.139, 0.9994, 0.7629], ["O", 0.6746, 0.4568, 0.4443], ["O", 0.6904, 0.2568, 0.5004], ["O", 0.3745, 0.4729, 0.6], ["O", 0.1458, 0.9194, 0.3644], ["O", 0.1516, 0.2738, 0.7912], ["O", 0.8372, 0.7512, 0.7706], ["O", 0.3, 0.8861, 0.5977], ["Hf", 0.5421, 0.8627, 0.5904], ["Hf", 0.5914, 0.7515, 0.4732], ["O", 0.2707, 0.4951, 0.7336], ["O", 0.1865, 0.5463, 0.4798], ["O", 0.3792, 0.1506, 0.3755], ["O", 0.1386, 0.497, 0.5877], ["Al", 0.5069, 0.623, 0.363], ["O", 0.4078, 0.3871, 0.4102], ["Hf", 0.7646, 0.5156, 0.6397], ["Hf", 0.2825, 0.5084, 0.5368], ["Al", 0.6782, 0.769, 0.6635], ["O", 0.5985, 0.5358, 0.3449], ["Hf", 0.7158, 0.0368, 0.6908], ["O", 0.1434, 0.3417, 0.4034], ["O", 0.4662, 0.3857, 0.2606], ["Al", 0.1524, 0.079, 0.375], ["O", 0.6197, 0.0597, 0.7434], ["Al", 0.9317, 0.6858, 0.7529], ["O", 0.3532, 0.9732, 0.7021], ["O", 0.4799, 0.1694, 0.613], ["Al", 0.5427, 0.8847, 0.3296], ["O", 0.8823, 0.5441, 0.7087], ["Hf", 0.6211, 0.0708, 0.4599], ["O", 0.4283, 0.0646, 0.4589], ["O", 0.3941, 0.8651, 0.7949], ["Hf", 0.4287, 0.3279, 0.3289], ["Hf", 0.4471, 0.3342, 0.6144], ["Al", 0.4976, 0.5569, 0.2669], ["Hf", 0.967, 0.3142, 0.6195], ["Hf", 0.6634, 0.2325, 0.5733], ["O", 0.2082, 0.2198, 0.3317], ["O", 0.8215, 0.3725, 0.6177], ["Hf", 0.2949, 0.5421, 0.6599], ["O", 0.7274, 0.991, 0.3387], ["Al", 0.8008, 0.6181, 0.4699], ["O", 0.7302, 0.9201, 0.6272], ["O", 0.1072, 0.6566, 0.3806], ["Al", 0.1935, 0.3721, 0.3396], ["Hf", 0.8641, 0.0061, 0.5624], ["Hf", 0.0529, 0.3247, 0.7298], ["O", 0.1349, 0.4903, 0.3295], ["O", 0.2119, 0.9812, 0.5288], ["O", 0.1518, 0.3375, 0.6577], ["O", 0.4353, 0.57, 0.4861], ["O", 0.668, 0.8743, 0.5366], ["O", 0.8736, 0.2184, 0.6836], ["O", 0.0938, 0.7582, 0.7251], ["O", 0.4353, 0.6048, 0.2172], ["O", 0.666, 0.2442, 0.4105], ["Al", 0.0716, 0.098, 0.7747], ["Al", 0.301, 0.4515, 0.4387], ["Al", 0.9722, 0.4821, 0.3546], ["O", 0.8082, 0.1025, 0.4481], ["O", 0.6757, 0.3635, 0.767], ["O", 0.4189, 0.2721, 0.507], ["Al", 0.3057, 0.4292, 0.7875], ["O", 0.3567, 0.8138, 0.3429], ["O", 0.8599, 0.79, 0.3448], ["O", 0.4448, 0.8085, 0.9026], ["Al", 0.8421, 0.4234, 0.7627], ["H", 0.433, 0.686, 0.224], ["H", 0.7352, 0.6614, 0.2285], ["H", 0.6122, 0.3127, 0.2792], ["H", 0.5108, 0.016, 0.2581], ["H", 0.8803, 0.5777, 0.8319], ["H", 0.8777, 0.0597, 0.825], ["H", 0.4298, 0.8716, 0.9212], ["H", 0.2576, 0.5133, 0.8631]]}, "definitions": "The barrier for holes is the channel's valence edge less the insulator's, and that for electrons is the insulator's conduction edge less the channel's. By our own rule, the glass's valence edge passes over one filled level for every 20 anions, which in oxides usually puts it 0.2 to 0.7 eV under the highest, and with nitrogen can put it further. Its conduction edge passes over up to as many empty levels that are spread over fewer than ten atoms.", "run_times": ["r²SCAN and HSE06 on the channel in our DFT code, 2 runs (3 to 12 atoms): 24 to 45 s each on 16 vCPUs (AMD EPYC, Intel Xeon).", "melt, quench and vibrations of the glass with PET-MAD, 6 runs (110 atoms): 1,183 to 3,055 s each on 4 vCPUs (AMD EPYC, Intel Xeon).", "r²SCAN relaxation of the glass in our DFT code, 6 runs (110 atoms): 103 to 421 s each on 16 vCPUs (AMD EPYC, Intel Xeon).", "levels of the glass in our DFT code, once with HSE06 and twice with dielectric-dependent PBE0, 6 runs (110 atoms): 289 to 497 s each on 16 vCPUs (AMD EPYC).", "melt and quench of the film with PET-MAD, 16 runs (144 atoms): 2,312 to 3,103 s each on 4 vCPUs (AMD EPYC).", "relaxation of the sheet on the film with PET-MAD and D3, 16 runs (180 atoms): 333 to 708 s each on 4 vCPUs (AMD EPYC, Intel Xeon).", "r²SCAN+rVV10 relaxation of the stack in our DFT code, 16 runs (180 atoms): 97 to 566 s each on 16 vCPUs (AMD EPYC, Intel Xeon)."]}